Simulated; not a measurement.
{"formula": "PdZnIn", "space_group": "Cmcm", "property": "orbital make-up of the electronic states", "method": {"name": "r²SCAN, with Löwdin's projections of the states", "program": "our DFT code", "known_error": "In our tests on 61 crystals, our DFT code and VASP agreed within 0.05 eV on a centre and 1 point on a share nine times in ten, but another choice of orbitals often changes a share by 10 to 60% of itself, and typically moves a centre by 0.1 eV, or by 0.3 for an early metal's d and 0.7 for a metal's p."}, "notes": ["Our DFT code projects the states on free atoms' orbitals, made orthogonal by Löwdin's method, and our own script averages over energy, so counts and shares are approximate.", "A shell's centre is the mean energy of the middle 80% of its filled states, over all its element's atoms, and its marks are the means around their 10% and 90% points. Its count includes its share of the bonds, so a formally empty shell has one too.", "In our tests against measurement (in arXiv:1505.05245 and arXiv:2007.11150), r²SCAN put the d states of Zn and Cd 1.6 to 3.2 eV too high.", "Energies are from the Fermi level, and states are counted down to −12 eV, or −17 for Zn 3d, In 5s and In 5p. A shell may have gaps between its marks, so its centre is a mean and needn't be a level. Weight in a distant band can pull a mark far out, and the centre too.", "Densities of states are of both spins, and are converged to about 5%, except beside narrow peaks and in dips. Those at the Fermi level are averaged over about 0.1 eV, so beside a steep edge they take in its tail.", "The rest of the states lies in shells that aren't named, such as most elements' outer s, or in no orbital, as between the atoms. Most metals' empty p shells aren't projected on, so their neighbours' counts and shares take in part of that weight.", "These states are calculated without spin–orbit coupling, which would split In 5p."], "values": {"filled_shells": {"Pd 4d": {"electrons_per_atom": 9.4, "centre_eV": -3.45, "lower_mark_eV": -5.1, "upper_mark_eV": -2.1}, "Zn 3d": {"electrons_per_atom": 10.0, "centre_eV": -7.6, "lower_mark_eV": -8.0, "upper_mark_eV": -7.0}, "In 5s": {"electrons_per_atom": 1.3, "centre_eV": -5.62, "lower_mark_eV": -8.5, "upper_mark_eV": -1.1}, "In 5p": {"electrons_per_atom": 2.4, "centre_eV": -3.35, "lower_mark_eV": -7.5, "upper_mark_eV": -0.5}}, "states_at_the_fermi_level_per_eV_per_atom": 0.27, "mean_states_per_eV_per_atom_in_ranges_from_the_fermi_level": {"−1.5 to 0 eV": 0.38, "−0.3 to 0 eV": 0.33, "0 to 0.3 eV": 0.23, "0 to 1.5 eV": 0.23}, "shares_at_the_fermi_level_percent": {"In 5p": 44, "Pd 4d": 18, "In 5s": 11, "Zn 3d": 1, "the rest": 26}, "states_at_the_fermi_level_per_eV_per_atom_of_its_element": {"Pd 4d": 0.14, "Zn 3d": 0.007, "In 5s": 0.09, "In 5p": 0.36}}, "structure": {"cell": {"a": 4.133, "b": 9.524, "c": 5.259}, "sites": [["Pd", "4c", 0, 0.4147, 0.25], ["Zn", "4a", 0, 0, 0], ["In", "4c", 0, 0.7098, 0.25]], "relaxed_in": "r²SCAN", "starting_structure": "a calculated one from the Alexandria database"}, "ground_state": {"method": "r²SCAN", "program": "our DFT code", "energy_above_hull_meV_per_atom": 28, "magnetic_order": "none"}, "notes_on_the_results": {"notes": ["Within 1.5 eV of the Fermi level the density of states, per eV and atom and averaged over about 0.1 eV, is highest (0.45) at −1.25 eV. Within 1.5 eV of the Fermi level it is lowest (0.16) at +1.10 eV."]}, "run_times": {"this_property": ["Our DFT code, r²SCAN single point with density of states (6 atoms, 567 k-points, 3,757-point k-mesh for the density of states): 17 s on 16 vCPUs (AMD EPYC)."]}}